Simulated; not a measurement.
{"formula": "Ru2Ge", "space_group": "Pnma", "property": "plasma frequency and Fermi velocity", "method": {"name": "r²SCAN", "program": "The DFT code and BoltzTraP2 26.3.1", "known_error": "In our tests on 28 metals, its plasma frequencies missed the measured ones by 13% in the median and were mostly too high, most of all in the magnets Fe and FeSn, at 1.7 and 2.6 times the measured."}, "notes": ["BoltzTraP2 interpolated the bands from 1404 irreducible k-points. The sums over the Fermi surface are at 300 K, without spin–orbit coupling. The plasma frequency is Drude's, unscreened. All electrons are taken to have one mean free path λ, which isn't calculated. Correlations that make electrons heavier are left out."], "values": {"plasma_frequency_eV": 3.43, "rms_fermi_velocity_1e5_m_per_s": 2.79, "resistivity_times_mean_free_path_1e-16_ohm_m2": 13.0, "lowest_plasma_frequency_eV": 2.66, "highest_plasma_frequency_eV": 4.35, "resistivity_times_mean_free_path_along_best_axis_1e-16_ohm_m2": 8.67, "resistivity_times_mean_free_path_along_worst_axis_1e-16_ohm_m2": 18.0}, "structure": {"cell": {"a": 5.351, "b": 4.102, "c": 7.515}, "sites": [["Ru", "4c", 0.0133, 0.25, 0.2159], ["Ru", "4c", 0.1658, 0.25, 0.5645], ["Ge", "4c", 0.198, 0.25, 0.9021]], "relaxed_in": "r²SCAN", "starting_structure": "a calculated one from the Alexandria database"}, "ground_state": {"method": "r²SCAN", "program": "dft", "energy_above_hull_meV_per_atom": 98, "magnetic_order": "none"}, "notes_on_the_results": {"notes": ["The plasma frequency is 4.35 eV along b, 3.05 along c and 2.66 along a, with a root mean square of 3.43. On their own k-mesh, these sums have 0.80 states per eV and atom at the Fermi level.", "The resistivity times λ is 8.67 × 10⁻¹⁶ Ω m² along b, 16.9 along c and 18.0 along a, with a harmonic mean of 13.0."]}, "run_times": {"this_property": ["r²SCAN single point with band energies, 7 runs (12 atoms, 280 k-points): from 22 s (bands at 90 k-points) to 85 s (bands at 320 k-points) on 4 vCPUs, summing to 5.4 min.", "r²SCAN single point with band energies (12 atoms, 280 k-points, bands at 702 k-points): 34 s on 16 vCPUs (AMD EPYC).", "BoltzTraP2, band interpolation and Boltzmann transport, 4 runs (12 atoms, 10 bands): from 3 s (90 irreducible k-points) to 14 s (1,404 irreducible k-points) on 4 vCPUs (AMD EPYC), summing to 25 s.", "Together these used 32 vCPU-minutes."]}}